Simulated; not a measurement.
{"material": "amorphous SnO₂", "defect": "interstitial H", "method": "These results are calculated by density functional theory, in the hybrid HSE06 unless a key names another functional. The film is modelled by 6 periodic cells, with no surface, which were chosen from 8 for a low energy and a wide gap. First the learned potential PET-MAD-S 1.6 quenched them from the melt at about 60 K/ps, with springs to keep hot anions from pairing. r²SCAN then aged each by keeping whichever of over 100 local disturbances lowered it, and r²SCAN+rVV10 relaxed it to zero stress. Plain r²SCAN then relaxed its atoms once more. Each site is a random hollow of a cell. The film only relaxes about the defect, and isn't melted or annealed with it, so an impurity that was there during growth may be bonded otherwise. The search can move the defect by a bond or more, and to another place at each charge. Our plane-wave PAW DFT code relaxed each charge at fixed volume and spin, first in r²SCAN (500 eV) from distorted starts and from the neighbouring charges' structures, and then in HSE06 (450 eV) from the best of those, at the k-point (¼, ¼, ¼), with Γ too for the band edges. Spin–orbit coupling and zero-point motion are left out. Charged cells have Kumagai and Oba's correction, and vertical levels that of Gake et al., both in our own code, with the film's dielectric constants from perturbation theory in r²SCAN, at Γ in one to three of its cells.", "known_error": "In our tests, mostly on vacancies, H and main-group guests in oxides and nitrides, a site's thermodynamic level in HSE06 moved by 0.05 eV in VASP at the same structures (root mean square), by 0.2 in a cell four times as large, and by 0.2 with 60% more starts, which moved a mean of six sites by 0.1. Most hardly moved, and a few by 1 eV or more. Those starts moved HSE06's vertical levels by 0.4 eV, and formation energies in both HSE06 and r²SCAN by 0.2, apart from two sites in Si₃N₄. Where we compared them, HSE06's gaps of such cells lay from about 1.5 eV under measured ones (SiO₂ and AlN) to about 1 over (Nb₂O₅), so whether a level near an edge is in a real film's gap isn't settled.", "check_against_measurements": "In HSE06, eleven vertical levels in amorphous oxides were 0.9 eV from measured absorption, photoemission and detrapping energies (root mean square), which misses our bar of 0.6, though an absorption also has the attraction that these leave out. The error in a change was 1.2 eV, against 2.1 for predicting none. HSE06's thermodynamic levels in two silicate glasses failed against redox potentials in melts: under 80% of pairs were in order, and changes were worse than predicting none. A melt compensates each charge and these cells don't, and the errors follow the defect's charge, by about 1 eV for each unit.", "definitions": "A level is the Fermi level at which two relaxed charges are equal in energy, whatever barrier lies between them. A vertical level keeps the atoms of its first charge, and has no attraction between electron and hole. Each method's edges are its own highest filled and lowest empty levels of the same cell with nothing added. They can be tail states, and they and the film's own traps can lie on the miscoordinated atoms that a fast quench leaves. U is the level at which a charge gains an electron less that at which it loses one. It is given only at sites where every carrier is on or beside the defect, so its mean needn't be the difference of the mean levels. A carrier counts as spread if under about half of it lies in a sphere of 15 atoms' volume. So small a cell can't hold a shallow, hydrogen-like state. A state with no unpaired electron is spin-restricted. Each method has its own state of each charge, which is the lowest that it found, except that one with a spread carrier has to be 0.7 eV lower to count, and one with a carrier trapped elsewhere 0.5 eV. Charges that weren't tried can be lower, as the film itself can trap further carriers. A bond is any contact within 0.45 Å of the covalent radii's sum that no third atom bridges at over 80°. Formation energies have the Fermi level at the method's own valence edge, and exchange atoms with H₂ molecules. They leave out what the glass itself gained, where undoing the defect shows a gain. An atom's spin or share is that in its Voronoi cell.", "charges_tried": ["+1", "0", "−1"], "site": "6 of 6", "place_angstrom": [9.77, 8.93, 9.93], "the_host_cells_atoms_by_number_of_bonds_in_r2scan": {"O": {"2": 8, "3": 61, "4": 1}, "Sn": {"5": 7, "6": 28}}, "structure_before_relaxing_made_from_the_r2scan_host": {"lattice_angstrom": [[11.036, -0.02, -0.331], [-0.02, 10.767, -0.171], [-0.331, -0.171, 11.378]], "positions_angstrom": {"O1": [4.85, 9.28, 6.89], "O2": [3.89, 9.91, 4.09], "O3": [2.71, 6.24, 3.47], "O4": [9.47, 9.41, 8.02], "O5": [6.16, 4.84, 8.57], "O6": [8.44, 7.43, 4.58], "O7": [1.76, 2.31, 2.91], "O8": [10.11, 1.2, 3.82], "O9": [5.57, 9.32, 1.49], "O10": [2.18, 9.19, 8.8], "O11": [1.41, 1.11, 9.73], "O12": [7.77, 2.54, 9.96], "O13": [6.33, 2.31, 7.04], "O14": [0.44, 9.58, 10.88], "O15": [3.7, 8.34, 10.75], "O16": [6.9, 0.8, 0.77], "O17": [3.95, 3.95, 4.07], "O18": [7.13, 0.04, 8.0], "O19": [1.82, 6.3, 9.83], "O20": [2.27, 10.71, 1.93], "O21": [5.94, 9.47, 9.78], "O22": [2.13, 7.87, 5.91], "O23": [10.85, 1.7, 0.72], "O24": [-0.2, 7.07, 3.4], "O25": [8.54, 2.58, 1.86], "O26": [10.04, 9.32, 5.06], "O27": [0.37, 2.41, 6.87], "O28": [5.15, 2.22, 10.38], "O29": [0.41, 4.64, 2.21], "O30": [4.96, 6.5, 1.28], "O31": [3.71, 0.07, 11.08], "O32": [8.27, 8.08, 1.56], "O33": [3.18, 2.52, 0.39], "O34": [0.71, 10.38, 7.2], "O35": [2.19, 5.55, 7.22], "O36": [7.56, 7.76, 10.46], "O37": [3.95, 7.14, 8.32], "O38": [6.51, 0.27, 5.11], "O39": [2.63, 3.28, 8.81], "O40": [7.45, 5.03, 0.3], "O41": [5.82, 8.35, 4.37], "O42": [4.09, 4.14, 6.58], "O43": [0.75, 4.85, 5.16], "O44": [4.21, 1.64, 5.51], "O45": [4.13, 0.46, 8.41], "O46": [6.8, 5.04, 5.98], "O47": [0.28, 3.77, 10.74], "O48": [0.1, 4.55, 8.33], "O49": [8.9, 5.67, 9.53], "O50": [8.75, 3.62, 7.44], "O51": [8.96, 1.18, 6.1], "O52": [8.42, 10.25, 10.65], "O53": [2.62, 5.11, 1.09], "O54": [7.68, 7.57, 7.45], "O55": [9.31, 3.83, 4.5], "O56": [1.39, 0.34, 4.61], "O57": [9.99, 1.33, 8.86], "O58": [6.19, 5.39, 3.31], "O59": [2.34, 7.82, 1.09], "O60": [9.43, 5.92, 6.42], "O61": [4.3, 4.95, 10.26], "O62": [8.78, 5.51, 2.22], "O63": [4.53, 6.48, 5.41], "O64": [-0.05, 7.38, 8.27], "O65": [10.6, 9.62, 1.99], "O66": [6.87, 2.84, 3.99], "O67": [7.91, 10.31, 2.98], "O68": [4.86, 1.07, 2.82], "O69": [10.82, 6.63, 0.1], "O70": [5.52, 3.57, 1.5], "Sn71": [4.28, 5.11, 2.45], "Sn72": [-0.12, 5.76, 9.91], "Sn73": [5.42, 0.49, 6.83], "Sn74": [8.78, 6.56, 0.27], "Sn75": [3.81, 5.01, 8.33], "Sn76": [3.31, 1.68, 9.77], "Sn77": [8.8, 1.57, 0.14], "Sn78": [7.35, 4.09, 2.28], "Sn79": [3.29, 6.45, 11.25], "Sn80": [0.55, 2.72, 8.95], "Sn81": [5.83, 10.04, 3.29], "Sn82": [1.43, 3.25, 1.09], "Sn83": [8.2, 1.77, 7.95], "Sn84": [-0.12, 0.58, 5.96], "Sn85": [6.14, 3.91, 10.3], "Sn86": [9.55, 7.96, 6.49], "Sn87": [3.93, 8.38, 5.34], "Sn88": [5.52, 3.35, 5.45], "Sn89": [7.88, 5.45, 7.72], "Sn90": [11.24, 10.25, 8.74], "Sn91": [9.36, 8.68, 3.19], "Sn92": [6.6, 6.61, 4.8], "Sn93": [8.15, 1.3, 4.24], "Sn94": [7.17, 9.48, 0.36], "Sn95": [10.37, 4.1, 6.19], "Sn96": [4.18, 9.2, 8.94], "Sn97": [2.78, 5.3, 5.3], "Sn98": [0.42, 0.61, 2.7], "Sn99": [1.91, 7.44, 7.88], "Sn100": [3.13, 1.02, 3.88], "Sn101": [5.05, 1.63, 0.93], "Sn102": [2.59, 9.67, 0.28], "Sn103": [7.71, 9.14, 8.89], "Sn104": [1.22, 6.54, 2.03], "Sn105": [10.31, 5.11, 3.42], "H106": [9.77, 8.93, 9.93]}}, "gap_in_hse06_ev": 2.37, "gap_in_r2scan_ev": 1.29, "levels": [{"charges": "+1/0", "above_valence_edge_in_hse06_ev": null, "below_conduction_edge_in_hse06_ev": null, "notes_on_hse06": ["Here there is no value, as a carrier is spread over the cell at charge 0."]}, {"charges": "0/−1", "above_valence_edge_in_hse06_ev": null, "below_conduction_edge_in_hse06_ev": null, "notes_on_hse06": ["Here there is no value, as a carrier is spread over the cell at charge 0 and −1."]}], "states_in_hse06": [{"charge": "+1", "unpaired_electrons": 0, "carriers": "on or beside the defect", "lowest_of_the_charges_tried_at_fermi_levels": "throughout the gap", "formation_energy_in_hse06_ev": -3.68, "formation_energy_in_r2scan_ev": -2.83, "correction_included_in_hse06_ev": 0.15, "bonds_of_the_added_H": "O at 0.98 Å", "unpaired_electrons_tried_in_either_method": [0], "starts": {"HSE06": 1, "r²SCAN": 12}, "largest_force_ev_per_angstrom": 0.028, "relaxed_positions_of_atoms_that_moved_over_0.15_angstrom": {"Sn102": [2.76, 9.64, 0.41], "H106": [10.81, 9.51, 11.24]}}, {"charge": "0", "unpaired_electrons": 1, "carriers": "some spread over the cell", "bonds_of_the_added_H": "O at 0.98 Å", "atoms_with_most_spin": [{"atom": "Sn77", "spin": 0.03, "from_the_added_atom_angstrom": 3.6, "bonds": "O at 2.00, O at 2.03, O at 2.05, O at 2.13, O at 2.16 Å"}], "unpaired_electrons_tried_in_either_method": [1], "starts": {"HSE06": 2, "r²SCAN": 13}, "largest_force_ev_per_angstrom": 0.053, "relaxed_positions_of_atoms_that_moved_over_0.15_angstrom": {"Sn102": [2.77, 9.64, 0.41], "H106": [10.81, 9.51, 11.26]}}, {"charge": "−1", "unpaired_electrons": 0, "carriers": "some spread over the cell", "bonds_of_the_added_H": "O at 0.98 Å", "unpaired_electrons_tried_in_either_method": [0], "starts": {"HSE06": 1, "r²SCAN": 10}, "largest_force_ev_per_angstrom": 0.033, "relaxed_positions_of_atoms_that_moved_over_0.15_angstrom": {"Sn102": [2.78, 9.64, 0.42], "H106": [10.82, 9.5, 11.27]}}]}